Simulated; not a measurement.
{"formula": "NaSbS2", "space_group": "C2/c", "property": "relaxed structure and ground state", "method": {"name": "AM05", "program": "VASP 6.6.1", "in_general": "The crystal is relaxed with density functional theory in VASP, a plane-wave PAW code, using AM05, a GGA functional, with spin. DFT starts from a learned potential's guess (PET-MAD or PET-OMat) where that lies near the starting structure, and from the starting structure too where the guess goes far. A few collinear magnetic orders are tried wherever a moment survives, and the relaxation keeps the starting symmetry unless such an order lowers it. All this is at 0 K, for perfectly ordered crystals, without zero-point energy, spin–orbit coupling, a Hubbard U or long-range dispersion forces. VASP gives the energies, forces and stresses, and our own optimiser moves the atoms and the cell, with the stress corrected for the finite cutoff.", "caveats": ["It was published in P-1, but has C2/c within 0.1 Å."]}, "structure": {"cell": {"a": 8.16, "b": 8.266, "c": 6.834, "beta": 123.52}, "sites": [["Na", "4e", 0, 0.1339, 0.25], ["Sb", "4e", 0, 0.6014, 0.25], ["S", "8f", 0.2219, 0.4078, 0.234]], "relaxed_in": "AM05", "starting_structure": "a measured one from the Crystallography Open Database", "before_relaxation": {"space_group": "P-1", "cell": {"a": 5.825, "b": 5.828, "c": 6.833, "alpha": 113.46, "beta": 113.48, "gamma": 90.07}, "sites": [["Na", "2i", 0.1338, 0.3684, 0.2495], ["Sb", "2i", 0.3972, 0.1027, 0.75], ["S", "2i", 0.1907, 0.8681, 0.2594], ["S", "2i", 0.3681, 0.6909, 0.7601]]}}, "values": {"volume_Å3_per_atom": 24.02, "density_g_per_cm3": 3.61, "band_gap_eV": 0.77, "least_direct_gap_eV": 0.89, "magnetic_order": "none"}, "measured": ["Measured at an unlisted temperature, in space group P-1: a = 5.825 Å, b = 5.828 Å, c = 6.833 Å, α = 113.46°, β = 113.48° and γ = 90.07° (Zhurnal Strukturnoi Khimii 20, 148, 1979; COD 1530128). The relaxed volume is 0.3% larger. The relaxed crystal is more symmetric than the measured one: its cell's shape differs by strains of up to 1.1%, and its atoms are displaced by up to 0.06 Å."], "notes_on_the_results": {"notes": ["Relaxed NaSbS₂: space group C2/c, 8 atoms in the primitive cell, 24.02 Å³ per atom, 3.61 g/cm³", "The crystal began in space group P-1 with 8 atoms in the primitive cell, and ended within 0.03 Å of this higher symmetry.", "Neighbours: Na has 6 S (2 at 2.90, 2 at 2.94 and 2 at 2.98 Å) [NaS₆ octahedron, angles 79 to 100°]. Sb has 4 S (2 at 2.46 and 2 at 2.76 Å) [SbS₄, with angles of 87, 91, 99 and 177°]. S has 2 Sb at 2.46 and 2.76 Å and 3 Na (1 at 2.90, 1 at 2.94 and 1 at 2.98 Å). The shortest Sb–Sb distance is 3.81 Å and Na–Sb 3.86 Å.", "Elemental S couldn't be calculated in AM05, so there is no formation energy.", "Magnetism: no moments survive from a start with parallel spins.", "Band gap (AM05): 0.77 eV, indirect, from the zone-boundary point k = (0, 1, 0) to a point near k = (0.95, 0, −0.56). The least direct gap is 0.89 eV, at the zone-boundary point k = (0, 1, 0). Here k is in the reciprocal axes of the conventional cell."]}, "run_times": {"this_calculation": ["VASP, AM05 single point (8 atoms, 36 k-points, spin-polarised, light settings): 44 s on 16 vCPUs (AMD EPYC).", "The learned potential PET-OMat, finite-difference Hessian to precondition DFT's relaxation, 2 runs (8 atoms): 13 to 14 s each on 4 vCPUs (AMD EPYC).", "VASP, AM05 relaxation, 2 runs (8 atoms): 3.2 min (100 k-points, 4 steps) and 4.3 min (4×4×4 k-mesh, 5 steps) on 16 vCPUs (AMD EPYC).", "VASP, AM05 single point with band energies (8 atoms, 4×4×4 k-mesh, bands at 337 k-points): 3.7 min on 16 vCPUs (AMD EPYC).", "Together these used 3.2 vCPU-hours."]}}